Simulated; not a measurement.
{"material": "amorphous Al₀.₈Be₀.₂O₁.₄ on 4H-SiC", "family": "amorphous insulators on GaN and silicon carbide", "design": {"channel": "4H-SiC", "host": "Al", "guest": "Be", "share": 0.2, "nitrogen": 0}, "what": "one periodic stack of amorphous Al₀.₈Be₀.₂O₁.₄ and 4H-SiC(0001), with two interfaces", "formula": "Al40Be10C120H24O82Si120", "method": "Quenched from the melt with the learned potential PET-MAD, and partly relaxed in r²SCAN with the channel's inner planes held. The barriers use this stack's line-up, HSE06 edges for the channel, and dielectric-dependent PBE0 edges for the vibrating glass. The channel is two mirrored halves, whose backs are capped with hydrogen and face each other across a gap.", "check_against_measurements": {"summary": "Barriers for holes were compared with 18 photoemission values from three groups, mostly of simple oxides on GaN. A change of insulator within one group's values was 0.63 eV off, against 1.03 eV for predicting no change, but among the metal oxides alone it was hardly better than predicting no change. Barriers for electrons failed the same check (1.6 eV off, no better than no change), and oxynitrides, the interface's own dipole and the other properties are unchecked.", "properties": {"barrier for holes": {"bar": "missed, with an error in a change of 0.63 eV, where 0.5 was allowed and predicting no change gives 1.03", "least_change_taken_as_resolved": "0.65 eV"}}, "failed": {"barrier for electrons": "an error in a change of 1.63 eV, against a bar of 0.50 and 1.60 for predicting no change"}}, "known_limit": "Against 12 measured cases on GaN and SiC, ten of this method's conduction edges were within about 0.8 eV, as often high as low. MgO's was about 3 eV too low, and that of an oxide of Al and Ti 1.5 eV too high. So a change in the barrier for electrons between insulators was no better than predicting none.", "caveats": ["By our own rule, a cell is partly crystallised if its cations' strongest Bragg peak is over half a perfect crystal's. Glassy ones have 0.15 to 0.4 of it, and some lie between.", "The hybrid's gaps of these glasses can miss those of real films by about 2 eV either way. Silica's is 9.9 eV against a measured 8.9 (Afanas'ev and Stesmans, 2000), and MgO's barriers on GaN are 2.3 eV for holes and 0.1 for electrons, against a measured 1.2 and 2.8 (Supardan and colleagues, 2019)."], "against_photoemission": "This very pair wasn't compared. In the check's Al₂O₃ on 4H-SiC, the insulator's conduction edge over the channel's valence edge is 0.82 eV below one group's measured value, and the barrier for holes is 0.71 eV above one group's measured value. This design may miss by another amount.", "quench_ps": 14.1, "partly_crystallised": false, "strongest_bragg_peak_of_the_cations": 0.221, "barriers_ev": {"electrons": 1.386, "holes": 2.809}, "r2scan_gap_at_one_k_point_ev": 2.876, "largest_force_left_ev_angstrom": 0.064, "structure_from_learned_potential": {"lattice_angstrom": [[9.228, 5.328, 0.0], [-9.228, 5.328, 0.0], [0.0, 0.0, 44.675]], "sites_fractional": [["Si", 0.0074, 0.5046, 0.6141], ["Si", 0.1628, 0.8356, 0.6124], ["Si", 0.9987, 0.0032, 0.6131], ["Si", 0.1668, 0.3242, 0.6142], ["Si", 0.3378, 0.6768, 0.6142], ["Si", 0.3392, 0.1713, 0.6116], ["Si", 0.5102, 0.5054, 0.6154], ["Si", 0.6639, 0.836, 0.6125], ["Si", 0.5067, 0.0066, 0.6124], ["Si", 0.6693, 0.337, 0.6141], ["Si", 0.8355, 0.6754, 0.6139], ["Si", 0.8367, 0.1724, 0.6141], ["C", 0.1694, 0.671, 0.5994], ["C", 0.335, 0.0006, 0.5998], ["C", 0.1683, 0.1639, 0.598], ["C", 0.336, 0.5023, 0.6033], ["C", 0.5007, 0.8374, 0.5983], ["C", 0.5055, 0.3393, 0.5989], ["C", 0.6689, 0.671, 0.5989], ["C", 0.8332, 0.0042, 0.5998], ["C", 0.6723, 0.1734, 0.5991], ["C", 0.8382, 0.506, 0.6015], ["C", 1.0, 0.8381, 0.5988], ["C", 0.0046, 0.3363, 0.6002], ["Si", 0.1672, 0.6673, 0.557], ["Si", 0.3333, 0.9997, 0.5571], ["Si", 0.1665, 0.1659, 0.5565], ["Si", 0.3339, 0.5004, 0.5584], ["Si", 0.4998, 0.8337, 0.5566], ["Si", 0.5014, 0.335, 0.557], ["Si", 0.6668, 0.6669, 0.5571], ["Si", 0.8333, 0.0009, 0.5572], ["Si", 0.6679, 0.168, 0.557], ["Si", 0.8339, 0.501, 0.5579], ["Si", 0.9997, 0.8343, 0.5567], ["Si", 0.0007, 0.3337, 0.5574], ["C", 0.1667, 0.5, 0.5431], ["C", 0.3333, 0.8333, 0.5431], ["C", 0.1667, 1.0, 0.5431], ["C", 0.3333, 0.3333, 0.5431], ["C", 0.5, 0.6667, 0.5431], ["C", 0.5, 0.1667, 0.5431], ["C", 0.6667, 0.5, 0.5431], ["C", 0.8333, 0.8333, 0.5431], ["C", 0.6667, 1.0, 0.5431], ["C", 0.8333, 0.3333, 0.5431], ["C", 0.0, 0.6667, 0.5431], ["C", 0.0, 0.1667, 0.5431], ["Si", 0.1667, 0.5, 0.5007], ["Si", 0.3333, 0.8333, 0.5007], ["Si", 0.1667, 1.0, 0.5007], ["Si", 0.3333, 0.3333, 0.5007], ["Si", 0.5, 0.6667, 0.5007], ["Si", 0.5, 0.1667, 0.5007], ["Si", 0.6667, 0.5, 0.5007], ["Si", 0.8333, 0.8333, 0.5007], ["Si", 0.6667, 1.0, 0.5007], ["Si", 0.8333, 0.3333, 0.5007], ["Si", 0.0, 0.6667, 0.5007], ["Si", 0.0, 0.1667, 0.5007], ["C", 0.1667, 0.6667, 0.4866], ["C", 0.3333, 0.0, 0.4866], ["C", 0.1667, 0.1667, 0.4866], ["C", 0.3333, 0.5, 0.4866], ["C", 0.5, 0.8333, 0.4866], ["C", 0.5, 0.3333, 0.4866], ["C", 0.6667, 0.6667, 0.4866], ["C", 0.8333, 0.0, 0.4866], ["C", 0.6667, 0.1667, 0.4866], ["C", 0.8333, 0.5, 0.4866], ["C", 0.0, 0.8333, 0.4866], ["C", 0.0, 0.3333, 0.4866], ["Si", 0.1667, 0.6667, 0.4443], ["Si", 0.3333, 0.0, 0.4443], ["Si", 0.1667, 0.1667, 0.4443], ["Si", 0.3333, 0.5, 0.4443], ["Si", 0.5, 0.8333, 0.4443], ["Si", 0.5, 0.3333, 0.4443], ["Si", 0.6667, 0.6667, 0.4443], ["Si", 0.8333, 0.0, 0.4443], ["Si", 0.6667, 0.1667, 0.4443], ["Si", 0.8333, 0.5, 0.4443], ["Si", 0.0, 0.8333, 0.4443], ["Si", 0.0, 0.3333, 0.4443], ["C", 1.0, 0.5, 0.4304], ["C", 0.1667, 0.8333, 0.4304], ["C", 0.0, 0.0, 0.4304], ["C", 0.1667, 0.3333, 0.4304], ["C", 0.3333, 0.6667, 0.4304], ["C", 0.3333, 0.1667, 0.4304], ["C", 0.5, 0.5, 0.4304], ["C", 0.6667, 0.8333, 0.4304], ["C", 0.5, 1.0, 0.4304], ["C", 0.6667, 0.3333, 0.4304], ["C", 0.8333, 0.6667, 0.4304], ["C", 0.8333, 0.1667, 0.4304], ["Si", 1.0, 0.5, 0.388], ["Si", 0.1667, 0.8333, 0.388], ["Si", 0.0, 0.0, 0.388], ["Si", 0.1667, 0.3333, 0.388], ["Si", 0.3333, 0.6667, 0.388], ["Si", 0.3333, 0.1667, 0.388], ["Si", 0.5, 0.5, 0.388], ["Si", 0.6667, 0.8333, 0.388], ["Si", 0.5, 1.0, 0.388], ["Si", 0.6667, 0.3333, 0.388], ["Si", 0.8333, 0.6667, 0.388], ["Si", 0.8333, 0.1667, 0.388], ["C", 0.1667, 0.6667, 0.3739], ["C", 0.3333, 0.0, 0.3739], ["C", 0.1667, 0.1667, 0.3739], ["C", 0.3333, 0.5, 0.3739], ["C", 0.5, 0.8333, 0.3739], ["C", 0.5, 0.3333, 0.3739], ["C", 0.6667, 0.6667, 0.3739], ["C", 0.8333, 0.0, 0.3739], ["C", 0.6667, 0.1667, 0.3739], ["C", 0.8333, 0.5, 0.3739], ["C", 0.0, 0.8333, 0.3739], ["C", 0.0, 0.3333, 0.3739], ["H", 0.1667, 0.6667, 0.3499], ["H", 0.3333, 0.0, 0.3499], ["H", 0.1667, 0.1667, 0.3499], ["H", 0.3333, 0.5, 0.3499], ["H", 0.5, 0.8333, 0.3499], ["H", 0.5, 0.3333, 0.3499], ["H", 0.6667, 0.6667, 0.3499], ["H", 0.8333, 0.0, 0.3499], ["H", 0.6667, 0.1667, 0.3499], ["H", 0.8333, 0.5, 0.3499], ["H", 0.0, 0.8333, 0.3499], ["H", 0.0, 0.3333, 0.3499], ["Si", 0.0006, 0.5, 0.0006], ["Si", 0.1729, 0.8358, 0.0001], ["Si", 0.0033, 0.0039, 0.9999], ["Si", 0.1676, 0.3338, 0.9995], ["Si", 0.335, 0.6675, 0.0002], ["Si", 0.3306, 0.1643, 0.9994], ["Si", 0.5015, 0.5036, 0.9992], ["Si", 0.6679, 0.8355, 0.0], ["Si", 0.5029, 0.0045, 0.0006], ["Si", 0.6698, 0.3359, 0.999], ["Si", 0.8341, 0.6693, 0.9988], ["Si", 0.833, 0.17, 0.0009], ["C", 0.1676, 0.6669, 0.0135], ["C", 0.3345, 0.0011, 0.0149], ["C", 0.1672, 0.168, 0.0142], ["C", 0.3338, 0.5009, 0.0139], ["C", 0.5019, 0.8348, 0.0137], ["C", 0.5002, 0.3343, 0.0121], ["C", 0.6688, 0.6698, 0.0139], ["C", 0.8345, 0.0014, 0.0133], ["C", 0.6679, 0.1699, 0.0149], ["C", 0.8354, 0.5035, 0.0137], ["C", 0.0036, 0.836, 0.0126], ["C", 0.0015, 0.3351, 0.0143], ["Si", 0.1667, 0.6665, 0.0564], ["Si", 0.3334, 0.0003, 0.0566], ["Si", 0.1668, 0.1668, 0.0564], ["Si", 0.3334, 0.5, 0.0562], ["Si", 0.5005, 0.8333, 0.0563], ["Si", 0.5, 0.3334, 0.0555], ["Si", 0.6669, 0.6671, 0.0562], ["Si", 0.8333, 0.9999, 0.0563], ["Si", 0.6667, 0.1675, 0.0566], ["Si", 0.8335, 0.5005, 0.0561], ["Si", 0.0008, 0.8339, 0.0559], ["Si", 0.0003, 0.3338, 0.0565], ["C", 0.1667, 0.5, 0.0703], ["C", 0.3333, 0.8333, 0.0703], ["C", 0.1667, 1.0, 0.0703], ["C", 0.3333, 0.3333, 0.0703], ["C", 0.5, 0.6667, 0.0703], ["C", 0.5, 0.1667, 0.0703], ["C", 0.6667, 0.5, 0.0703], ["C", 0.8333, 0.8333, 0.0703], ["C", 0.6667, 1.0, 0.0703], ["C", 0.8333, 0.3333, 0.0703], ["C", 0.0, 0.6667, 0.0703], ["C", 0.0, 0.1667, 0.0703], ["Si", 0.1667, 0.5, 0.1127], ["Si", 0.3333, 0.8333, 0.1127], ["Si", 0.1667, 1.0, 0.1127], ["Si", 0.3333, 0.3333, 0.1127], ["Si", 0.5, 0.6667, 0.1127], ["Si", 0.5, 0.1667, 0.1127], ["Si", 0.6667, 0.5, 0.1127], ["Si", 0.8333, 0.8333, 0.1127], ["Si", 0.6667, 1.0, 0.1127], ["Si", 0.8333, 0.3333, 0.1127], ["Si", 0.0, 0.6667, 0.1127], ["Si", 0.0, 0.1667, 0.1127], ["C", 0.1667, 0.6667, 0.1268], ["C", 0.3333, 0.0, 0.1268], ["C", 0.1667, 0.1667, 0.1268], ["C", 0.3333, 0.5, 0.1268], ["C", 0.5, 0.8333, 0.1268], ["C", 0.5, 0.3333, 0.1268], ["C", 0.6667, 0.6667, 0.1268], ["C", 0.8333, 0.0, 0.1268], ["C", 0.6667, 0.1667, 0.1268], ["C", 0.8333, 0.5, 0.1268], ["C", 0.0, 0.8333, 0.1268], ["C", 0.0, 0.3333, 0.1268], ["Si", 0.1667, 0.6667, 0.1691], ["Si", 0.3333, 0.0, 0.1691], ["Si", 0.1667, 0.1667, 0.1691], ["Si", 0.3333, 0.5, 0.1691], ["Si", 0.5, 0.8333, 0.1691], ["Si", 0.5, 0.3333, 0.1691], ["Si", 0.6667, 0.6667, 0.1691], ["Si", 0.8333, 0.0, 0.1691], ["Si", 0.6667, 0.1667, 0.1691], ["Si", 0.8333, 0.5, 0.1691], ["Si", 0.0, 0.8333, 0.1691], ["Si", 0.0, 0.3333, 0.1691], ["C", 1.0, 0.5, 0.183], ["C", 0.1667, 0.8333, 0.183], ["C", 0.0, 0.0, 0.183], ["C", 0.1667, 0.3333, 0.183], ["C", 0.3333, 0.6667, 0.183], ["C", 0.3333, 0.1667, 0.183], ["C", 0.5, 0.5, 0.183], ["C", 0.6667, 0.8333, 0.183], ["C", 0.5, 1.0, 0.183], ["C", 0.6667, 0.3333, 0.183], ["C", 0.8333, 0.6667, 0.183], ["C", 0.8333, 0.1667, 0.183], ["Si", 1.0, 0.5, 0.2254], ["Si", 0.1667, 0.8333, 0.2254], ["Si", 0.0, 0.0, 0.2254], ["Si", 0.1667, 0.3333, 0.2254], ["Si", 0.3333, 0.6667, 0.2254], ["Si", 0.3333, 0.1667, 0.2254], ["Si", 0.5, 0.5, 0.2254], ["Si", 0.6667, 0.8333, 0.2254], ["Si", 0.5, 1.0, 0.2254], ["Si", 0.6667, 0.3333, 0.2254], ["Si", 0.8333, 0.6667, 0.2254], ["Si", 0.8333, 0.1667, 0.2254], ["C", 0.1667, 0.6667, 0.2396], ["C", 0.3333, 0.0, 0.2396], ["C", 0.1667, 0.1667, 0.2396], ["C", 0.3333, 0.5, 0.2396], ["C", 0.5, 0.8333, 0.2396], ["C", 0.5, 0.3333, 0.2396], ["C", 0.6667, 0.6667, 0.2396], ["C", 0.8333, 0.0, 0.2396], ["C", 0.6667, 0.1667, 0.2396], ["C", 0.8333, 0.5, 0.2396], ["C", 0.0, 0.8333, 0.2396], ["C", 0.0, 0.3333, 0.2396], ["H", 0.1667, 0.6667, 0.2635], ["H", 0.3333, 0.0, 0.2635], ["H", 0.1667, 0.1667, 0.2635], ["H", 0.3333, 0.5, 0.2635], ["H", 0.5, 0.8333, 0.2635], ["H", 0.5, 0.3333, 0.2635], ["H", 0.6667, 0.6667, 0.2635], ["H", 0.8333, 0.0, 0.2635], ["H", 0.6667, 0.1667, 0.2635], ["H", 0.8333, 0.5, 0.2635], ["H", 0.0, 0.8333, 0.2635], ["H", 0.0, 0.3333, 0.2635], ["O", 0.2482, 0.513, 0.8565], ["O", 0.3386, 0.6707, 0.9629], ["O", 0.4633, 0.3645, 0.7589], ["O", 0.1649, 0.8257, 0.8699], ["O", 0.3379, 0.3114, 0.691], ["O", 0.5228, 0.7717, 0.7048], ["O", 0.2153, 0.2184, 0.9064], ["Al", 0.8292, 0.342, 0.7392], ["Al", 0.8136, 0.4394, 0.8803], ["O", 0.1708, 0.0231, 0.6897], ["Al", 0.5921, 0.5755, 0.886], ["O", 0.2771, 0.0849, 0.8577], ["Al", 0.3529, 0.0118, 0.9464], ["O", 0.1488, 0.0141, 0.8], ["O", 0.1304, 0.6108, 0.7025], ["O", 0.8468, 0.183, 0.6516], ["Al", 0.4923, 0.2007, 0.765], ["O", 0.4492, 0.4317, 0.868], ["O", 0.9955, 0.5322, 0.8681], ["Al", 0.9644, 0.1112, 0.7467], ["Al", 0.6395, 0.7285, 0.8238], ["Al", 0.0526, 0.4259, 0.7758], ["Al", 0.2051, 0.7273, 0.6713], ["Al", 0.3056, 0.3728, 0.7526], ["O", 0.6415, 0.8195, 0.6488], ["Be", 0.2597, 0.3943, 0.6983], ["O", 0.8199, 0.3047, 0.9072], ["Be", 0.4222, 0.6664, 0.7281], ["O", 0.3363, 0.0871, 0.7427], ["O", 0.0128, 0.4108, 0.8133], ["O", 0.6632, 0.3273, 0.6509], ["O", 0.5127, 0.191, 0.694], ["O", 0.2302, 0.4545, 0.7774], ["O", 0.1304, 0.8166, 0.6497], ["Al", 0.1586, 0.0111, 0.7586], ["Al", 0.8308, 0.3254, 0.9466], ["Al", 0.8519, 0.6826, 0.9245], ["Al", 0.9099, 0.2258, 0.8218], ["Al", 0.115, 0.1835, 0.9378], ["O", 0.6831, 0.7273, 0.8612], ["O", 0.4291, 0.8172, 0.8722], ["O", 0.3371, 0.8814, 0.6924], ["Be", 0.8201, 0.8773, 0.8761], ["O", 0.732, 0.936, 0.7553], ["O", 0.9314, 0.0933, 0.8031], ["Al", 0.6076, 0.2112, 0.8292], ["Al", 0.7774, 0.6516, 0.7117], ["O", 0.0074, 0.6774, 0.9175], ["Al", 0.9838, 0.1633, 0.6734], ["O", 0.2579, 0.2864, 0.8334], ["O", 0.9748, 0.9348, 0.8555], ["O", 0.5485, 0.5186, 0.6518], ["O", 0.6411, 0.4753, 0.7061], ["Al", 0.5889, 0.9373, 0.8542], ["Al", 0.0072, 0.863, 0.6737], ["Al", 0.7127, 0.9205, 0.7112], ["O", 0.7523, 0.9982, 0.8744], ["O", 0.9974, 0.0132, 0.9623], ["O", 0.506, 0.5282, 0.9633], ["O", 0.4831, 0.6348, 0.9078], ["Be", 0.1196, 0.936, 0.8636], ["O", 0.3069, 0.1354, 0.9632], ["O", 0.5051, 0.016, 0.7714], ["O", 0.465, 0.2007, 0.8053], ["Al", 0.3416, 0.0446, 0.7035], ["O", 0.9057, 0.0672, 0.708], ["Al", 0.7979, 0.8086, 0.7651], ["O", 0.532, 0.0182, 0.6484], ["O", 0.6718, 0.327, 0.7536], ["O", 0.3435, 0.7156, 0.651], ["Al", 0.2965, 0.2554, 0.8729], ["O", 0.1459, 0.2667, 0.6488], ["Al", 0.0674, 0.6807, 0.7313], ["O", 0.9668, 0.7275, 0.7059], ["Al", 0.9704, 0.9637, 0.8165], ["Al", 0.5193, 0.3556, 0.6773], ["Al", 0.8355, 0.9519, 0.9396], ["O", 0.1778, 0.8287, 0.7541], ["O", 0.4648, 0.5854, 0.8156], ["O", 0.1634, 0.3227, 0.9634], ["O", 0.8317, 0.1784, 0.9646], ["O", 0.6655, 0.8364, 0.9609], ["O", 0.7309, 0.5406, 0.8995], ["Al", 0.4901, 0.6658, 0.9466], ["Al", 0.0099, 0.4378, 0.6862], ["O", 0.3548, 0.1862, 0.6474], ["Be", 0.6155, 0.4489, 0.7428], ["O", 0.9658, 0.27, 0.8591], ["O", 0.0019, 0.4966, 0.9623], ["O", 0.5182, 0.055, 0.8513], ["O", 0.0904, 0.3357, 0.695], ["Al", 0.6546, 0.0022, 0.7858], ["O", 0.613, 0.8801, 0.8175], ["O", 0.699, 0.3579, 0.851], ["O", 0.8281, 0.8297, 0.9115], ["O", 0.3371, 0.5012, 0.7239], ["O", 0.8372, 0.7085, 0.6505], ["O", 0.8072, 0.7957, 0.804], ["O", 0.2116, 0.6452, 0.9086], ["O", 0.9811, 0.5153, 0.7522], ["O", 0.8324, 0.6792, 0.9628], ["Al", 0.1351, 0.6623, 0.9415], ["O", 0.157, 0.192, 0.7516], ["O", 0.8306, 0.3362, 0.6998], ["O", 0.7303, 0.6373, 0.7501], ["O", 0.7274, 0.1648, 0.8091], ["O", 0.9231, 0.2569, 0.7561], ["O", 0.7654, 0.7915, 0.6948], ["O", 0.9698, 0.9347, 0.753], ["Al", 0.6669, 0.1873, 0.6765], ["Be", 0.0913, 0.6736, 0.887], ["Al", 0.8686, 0.1765, 0.8902], ["Al", 0.4985, 0.8769, 0.6761], ["Al", 0.3393, 0.8427, 0.7714], ["Be", 0.2444, 0.1799, 0.6705], ["O", 0.1955, 0.8322, 0.9625], ["Al", 0.3557, 0.9476, 0.8745], ["Be", 0.6897, 0.7137, 0.6629], ["O", 0.9361, 0.1184, 0.9195], ["O", 0.4963, 0.0103, 0.9647], ["Be", 0.3511, 0.4578, 0.8408], ["O", 0.9838, 0.9976, 0.6509], ["O", 0.4155, 0.7297, 0.759], ["O", 0.0368, 0.5216, 0.6507], ["O", 0.6494, 0.0318, 0.6958], ["Al", 0.2943, 0.1536, 0.8204], ["Al", 0.3501, 0.6274, 0.7938], ["O", 0.376, 0.0175, 0.9095], ["Al", 0.3381, 0.6395, 0.8855], ["O", 0.6934, 0.3437, 0.963], ["O", 0.2819, 0.7382, 0.8039], ["Be", 0.0692, 0.4525, 0.8506]]}, "structure_after_r2scan": {"lattice_angstrom": [[9.228, 5.328, 0.0], [-9.228, 5.328, 0.0], [0.0, 0.0, 44.675]], "sites_fractional": [["Si", 0.0047, 0.5011, 0.6139], ["Si", 0.1608, 0.8315, 0.6125], ["Si", 0.9986, 0.0013, 0.6134], ["Si", 0.1624, 0.3236, 0.6137], ["Si", 0.3353, 0.6724, 0.6137], ["Si", 0.3357, 0.1686, 0.6118], ["Si", 0.5066, 0.5015, 0.6154], ["Si", 0.6613, 0.8324, 0.6128], ["Si", 0.5037, 0.0026, 0.6125], ["Si", 0.6655, 0.3325, 0.6143], ["Si", 0.8335, 0.6724, 0.6139], ["Si", 0.8338, 0.1695, 0.614], ["C", 0.1672, 0.6678, 0.5992], ["C", 0.3324, 0.998, 0.6], ["C", 0.1666, 0.163, 0.5981], ["C", 0.3338, 0.4997, 0.6028], ["C", 0.4989, 0.8345, 0.5982], ["C", 0.5027, 0.3359, 0.5991], ["C", 0.6667, 0.668, 0.5991], ["C", 0.8318, 0.0013, 0.6003], ["C", 0.6692, 0.1698, 0.5991], ["C", 0.8352, 0.5026, 0.6017], ["C", 0.9987, 0.8357, 0.599], ["C", 0.0005, 0.334, 0.5995], ["Si", 0.1669, 0.6668, 0.557], ["Si", 0.3328, 0.9991, 0.5572], ["Si", 0.1663, 0.1655, 0.5567], ["Si", 0.3336, 0.4998, 0.5583], ["Si", 0.4996, 0.8333, 0.5567], ["Si", 0.5009, 0.3344, 0.5571], ["Si", 0.6664, 0.6665, 0.5571], ["Si", 0.833, 0.0003, 0.5574], ["Si", 0.6675, 0.1675, 0.5571], ["Si", 0.8334, 0.5003, 0.5579], ["Si", 0.9997, 0.8341, 0.5568], ["Si", 0.9998, 0.3333, 0.5573], ["C", 0.1667, 0.5, 0.5431], ["C", 0.3333, 0.8333, 0.5431], ["C", 0.1667, 1.0, 0.5431], ["C", 0.3333, 0.3333, 0.5431], ["C", 0.5, 0.6667, 0.5431], ["C", 0.5, 0.1667, 0.5431], ["C", 0.6667, 0.5, 0.5431], ["C", 0.8333, 0.8333, 0.5431], ["C", 0.6667, 1.0, 0.5431], ["C", 0.8333, 0.3333, 0.5431], ["C", 0.0, 0.6667, 0.5431], ["C", 0.0, 0.1667, 0.5431], ["Si", 0.1667, 0.5, 0.5007], ["Si", 0.3333, 0.8333, 0.5007], ["Si", 0.1667, 1.0, 0.5007], ["Si", 0.3333, 0.3333, 0.5007], ["Si", 0.5, 0.6667, 0.5007], ["Si", 0.5, 0.1667, 0.5007], ["Si", 0.6667, 0.5, 0.5007], ["Si", 0.8333, 0.8333, 0.5007], ["Si", 0.6667, 1.0, 0.5007], ["Si", 0.8333, 0.3333, 0.5007], ["Si", 0.0, 0.6667, 0.5007], ["Si", 0.0, 0.1667, 0.5007], ["C", 0.1667, 0.6667, 0.4866], ["C", 0.3333, 0.0, 0.4866], ["C", 0.1667, 0.1667, 0.4866], ["C", 0.3333, 0.5, 0.4866], ["C", 0.5, 0.8333, 0.4866], ["C", 0.5, 0.3333, 0.4866], ["C", 0.6667, 0.6667, 0.4866], ["C", 0.8333, 0.0, 0.4866], ["C", 0.6667, 0.1667, 0.4866], ["C", 0.8333, 0.5, 0.4866], ["C", 0.0, 0.8333, 0.4866], ["C", 0.0, 0.3333, 0.4866], ["Si", 0.1667, 0.6667, 0.4443], ["Si", 0.3333, 0.0, 0.4443], ["Si", 0.1667, 0.1667, 0.4443], ["Si", 0.3333, 0.5, 0.4443], ["Si", 0.5, 0.8333, 0.4443], ["Si", 0.5, 0.3333, 0.4443], ["Si", 0.6667, 0.6667, 0.4443], ["Si", 0.8333, 0.0, 0.4443], ["Si", 0.6667, 0.1667, 0.4443], ["Si", 0.8333, 0.5, 0.4443], ["Si", 0.0, 0.8333, 0.4443], ["Si", 0.0, 0.3333, 0.4443], ["C", 1.0, 0.5, 0.4304], ["C", 0.1667, 0.8333, 0.4304], ["C", 0.0, 0.0, 0.4304], ["C", 0.1667, 0.3333, 0.4304], ["C", 0.3333, 0.6667, 0.4304], ["C", 0.3333, 0.1667, 0.4304], ["C", 0.5, 0.5, 0.4304], ["C", 0.6667, 0.8333, 0.4304], ["C", 0.5, 1.0, 0.4304], ["C", 0.6667, 0.3333, 0.4304], ["C", 0.8333, 0.6667, 0.4304], ["C", 0.8333, 0.1667, 0.4304], ["Si", 1.0, 0.5, 0.388], ["Si", 0.1667, 0.8333, 0.388], ["Si", 0.0, 0.0, 0.388], ["Si", 0.1667, 0.3333, 0.388], ["Si", 0.3333, 0.6667, 0.388], ["Si", 0.3333, 0.1667, 0.388], ["Si", 0.5, 0.5, 0.388], ["Si", 0.6667, 0.8333, 0.388], ["Si", 0.5, 1.0, 0.388], ["Si", 0.6667, 0.3333, 0.388], ["Si", 0.8333, 0.6667, 0.388], ["Si", 0.8333, 0.1667, 0.388], ["C", 0.1667, 0.6667, 0.3739], ["C", 0.3333, 0.0, 0.3739], ["C", 0.1667, 0.1667, 0.3739], ["C", 0.3333, 0.5, 0.3739], ["C", 0.5, 0.8333, 0.3739], ["C", 0.5, 0.3333, 0.3739], ["C", 0.6667, 0.6667, 0.3739], ["C", 0.8333, 0.0, 0.3739], ["C", 0.6667, 0.1667, 0.3739], ["C", 0.8333, 0.5, 0.3739], ["C", 0.0, 0.8333, 0.3739], ["C", 0.0, 0.3333, 0.3739], ["H", 0.1667, 0.6667, 0.3499], ["H", 0.3333, 0.0, 0.3499], ["H", 0.1667, 0.1667, 0.3499], ["H", 0.3333, 0.5, 0.3499], ["H", 0.5, 0.8333, 0.3499], ["H", 0.5, 0.3333, 0.3499], ["H", 0.6667, 0.6667, 0.3499], ["H", 0.8333, 0.0, 0.3499], ["H", 0.6667, 0.1667, 0.3499], ["H", 0.8333, 0.5, 0.3499], ["H", 0.0, 0.8333, 0.3499], ["H", 0.0, 0.3333, 0.3499], ["Si", 0.998, 0.4963, 0.0008], ["Si", 0.1699, 0.832, 0.0002], ["Si", 0.0008, 1.0, 0.0002], ["Si", 0.1648, 0.3301, 0.9993], ["Si", 0.3326, 0.6644, 0.0002], ["Si", 0.3288, 0.1609, 0.9993], ["Si", 0.4991, 0.5001, 0.9994], ["Si", 0.6653, 0.832, 0.0001], ["Si", 0.5008, 0.0016, 0.0005], ["Si", 0.6676, 0.3329, 0.9991], ["Si", 0.8316, 0.6659, 0.999], ["Si", 0.8311, 0.1672, 0.001], ["C", 0.1655, 0.6638, 0.0136], ["C", 0.3324, 0.9979, 0.0149], ["C", 0.1655, 0.1649, 0.0141], ["C", 0.3312, 0.4976, 0.0138], ["C", 0.4998, 0.8322, 0.0137], ["C", 0.4983, 0.3314, 0.0121], ["C", 0.6667, 0.6667, 0.014], ["C", 0.8323, 0.9985, 0.0133], ["C", 0.6658, 0.1668, 0.0149], ["C", 0.8334, 0.5007, 0.0138], ["C", 0.0013, 0.8327, 0.0128], ["C", 0.9999, 0.3324, 0.0144], ["Si", 0.1664, 0.6659, 0.0563], ["Si", 0.333, 0.9998, 0.0565], ["Si", 0.1666, 0.1663, 0.0562], ["Si", 0.3327, 0.4992, 0.056], ["Si", 0.5002, 0.8329, 0.0562], ["Si", 0.4996, 0.3327, 0.0554], ["Si", 0.6666, 0.6666, 0.0561], ["Si", 0.8328, 0.9994, 0.0562], ["Si", 0.6663, 0.1669, 0.0565], ["Si", 0.8331, 0.5, 0.0561], ["Si", 0.0005, 0.8334, 0.0559], ["Si", 0.0001, 0.3334, 0.0564], ["C", 0.1667, 0.5, 0.0703], ["C", 0.3333, 0.8333, 0.0703], ["C", 0.1667, 1.0, 0.0703], ["C", 0.3333, 0.3333, 0.0703], ["C", 0.5, 0.6667, 0.0703], ["C", 0.5, 0.1667, 0.0703], ["C", 0.6667, 0.5, 0.0703], ["C", 0.8333, 0.8333, 0.0703], ["C", 0.6667, 1.0, 0.0703], ["C", 0.8333, 0.3333, 0.0703], ["C", 0.0, 0.6667, 0.0703], ["C", 0.0, 0.1667, 0.0703], ["Si", 0.1667, 0.5, 0.1127], ["Si", 0.3333, 0.8333, 0.1127], ["Si", 0.1667, 1.0, 0.1127], ["Si", 0.3333, 0.3333, 0.1127], ["Si", 0.5, 0.6667, 0.1127], ["Si", 0.5, 0.1667, 0.1127], ["Si", 0.6667, 0.5, 0.1127], ["Si", 0.8333, 0.8333, 0.1127], ["Si", 0.6667, 1.0, 0.1127], ["Si", 0.8333, 0.3333, 0.1127], ["Si", 0.0, 0.6667, 0.1127], ["Si", 0.0, 0.1667, 0.1127], ["C", 0.1667, 0.6667, 0.1268], ["C", 0.3333, 0.0, 0.1268], ["C", 0.1667, 0.1667, 0.1268], ["C", 0.3333, 0.5, 0.1268], ["C", 0.5, 0.8333, 0.1268], ["C", 0.5, 0.3333, 0.1268], ["C", 0.6667, 0.6667, 0.1268], ["C", 0.8333, 0.0, 0.1268], ["C", 0.6667, 0.1667, 0.1268], ["C", 0.8333, 0.5, 0.1268], ["C", 0.0, 0.8333, 0.1268], ["C", 0.0, 0.3333, 0.1268], ["Si", 0.1667, 0.6667, 0.1691], ["Si", 0.3333, 0.0, 0.1691], ["Si", 0.1667, 0.1667, 0.1691], ["Si", 0.3333, 0.5, 0.1691], ["Si", 0.5, 0.8333, 0.1691], ["Si", 0.5, 0.3333, 0.1691], ["Si", 0.6667, 0.6667, 0.1691], ["Si", 0.8333, 0.0, 0.1691], ["Si", 0.6667, 0.1667, 0.1691], ["Si", 0.8333, 0.5, 0.1691], ["Si", 0.0, 0.8333, 0.1691], ["Si", 0.0, 0.3333, 0.1691], ["C", 1.0, 0.5, 0.183], ["C", 0.1667, 0.8333, 0.183], ["C", 0.0, 0.0, 0.183], ["C", 0.1667, 0.3333, 0.183], ["C", 0.3333, 0.6667, 0.183], ["C", 0.3333, 0.1667, 0.183], ["C", 0.5, 0.5, 0.183], ["C", 0.6667, 0.8333, 0.183], ["C", 0.5, 1.0, 0.183], ["C", 0.6667, 0.3333, 0.183], ["C", 0.8333, 0.6667, 0.183], ["C", 0.8333, 0.1667, 0.183], ["Si", 1.0, 0.5, 0.2254], ["Si", 0.1667, 0.8333, 0.2254], ["Si", 0.0, 0.0, 0.2254], ["Si", 0.1667, 0.3333, 0.2254], ["Si", 0.3333, 0.6667, 0.2254], ["Si", 0.3333, 0.1667, 0.2254], ["Si", 0.5, 0.5, 0.2254], ["Si", 0.6667, 0.8333, 0.2254], ["Si", 0.5, 1.0, 0.2254], ["Si", 0.6667, 0.3333, 0.2254], ["Si", 0.8333, 0.6667, 0.2254], ["Si", 0.8333, 0.1667, 0.2254], ["C", 0.1667, 0.6667, 0.2396], ["C", 0.3333, 0.0, 0.2396], ["C", 0.1667, 0.1667, 0.2396], ["C", 0.3333, 0.5, 0.2396], ["C", 0.5, 0.8333, 0.2396], ["C", 0.5, 0.3333, 0.2396], ["C", 0.6667, 0.6667, 0.2396], ["C", 0.8333, 0.0, 0.2396], ["C", 0.6667, 0.1667, 0.2396], ["C", 0.8333, 0.5, 0.2396], ["C", 0.0, 0.8333, 0.2396], ["C", 0.0, 0.3333, 0.2396], ["H", 0.1667, 0.6667, 0.2635], ["H", 0.3333, 0.0, 0.2635], ["H", 0.1667, 0.1667, 0.2635], ["H", 0.3333, 0.5, 0.2635], ["H", 0.5, 0.8333, 0.2635], ["H", 0.5, 0.3333, 0.2635], ["H", 0.6667, 0.6667, 0.2635], ["H", 0.8333, 0.0, 0.2635], ["H", 0.6667, 0.1667, 0.2635], ["H", 0.8333, 0.5, 0.2635], ["H", 0.0, 0.8333, 0.2635], ["H", 0.0, 0.3333, 0.2635], ["O", 0.2351, 0.4934, 0.857], ["O", 0.3353, 0.6657, 0.9628], ["O", 0.4533, 0.348, 0.7593], ["O", 0.1536, 0.8062, 0.8697], ["O", 0.325, 0.2932, 0.6917], ["O", 0.5123, 0.7566, 0.7047], ["O", 0.2034, 0.2002, 0.9067], ["Al", 0.818, 0.3231, 0.739], ["Al", 0.8008, 0.4212, 0.8804], ["O", 0.1666, 0.0031, 0.6912], ["Al", 0.581, 0.5582, 0.8865], ["O", 0.2649, 0.0656, 0.858], ["Al", 0.3472, 0.0036, 0.9465], ["O", 0.1355, 0.9951, 0.8], ["O", 0.1204, 0.5954, 0.7024], ["O", 0.8383, 0.1762, 0.6517], ["Al", 0.483, 0.1843, 0.7656], ["O", 0.437, 0.4141, 0.8688], ["O", 0.9823, 0.5143, 0.8682], ["Al", 0.9561, 0.095, 0.7453], ["Al", 0.6275, 0.708, 0.8238], ["Al", 0.0404, 0.4068, 0.776], ["Al", 0.1957, 0.7104, 0.6709], ["Al", 0.2955, 0.3558, 0.7527], ["O", 0.635, 0.8111, 0.6491], ["Be", 0.2478, 0.3778, 0.6985], ["O", 0.8103, 0.2907, 0.9075], ["Be", 0.4119, 0.6505, 0.728], ["O", 0.3276, 0.0694, 0.7436], ["O", 0.0008, 0.3907, 0.8134], ["O", 0.6538, 0.3162, 0.6511], ["O", 0.5013, 0.1738, 0.6938], ["O", 0.2184, 0.4363, 0.7774], ["O", 0.1258, 0.8066, 0.6496], ["Al", 0.1479, 0.9933, 0.7585], ["Al", 0.8266, 0.32, 0.9468], ["Al", 0.843, 0.6673, 0.9247], ["Al", 0.897, 0.2061, 0.8223], ["Al", 0.1054, 0.1736, 0.9382], ["O", 0.671, 0.7087, 0.8613], ["O", 0.4173, 0.7975, 0.8724], ["O", 0.3295, 0.8632, 0.6925], ["Be", 0.8085, 0.8585, 0.8761], ["O", 0.7208, 0.9174, 0.7551], ["O", 0.915, 0.0713, 0.8042], ["Al", 0.5941, 0.1914, 0.8297], ["Al", 0.766, 0.6338, 0.7114], ["O", 0.9997, 0.6653, 0.9176], ["Al", 0.9769, 0.1543, 0.6728], ["O", 0.2471, 0.2678, 0.834], ["O", 0.9624, 0.9138, 0.8556], ["O", 0.5437, 0.5116, 0.6519], ["O", 0.629, 0.4575, 0.706], ["Al", 0.5767, 0.9174, 0.8543], ["Al", 0.0014, 0.8491, 0.6735], ["Al", 0.702, 0.9046, 0.7111], ["O", 0.7395, 0.98, 0.8749], ["O", 0.9929, 0.005, 0.9624], ["O", 0.5021, 0.5225, 0.9635], ["O", 0.4739, 0.6206, 0.908], ["Be", 0.1076, 0.9167, 0.8638], ["O", 0.3052, 0.1296, 0.9633], ["O", 0.496, 0.9976, 0.7717], ["O", 0.4522, 0.1809, 0.8057], ["Al", 0.337, 0.0237, 0.7051], ["O", 0.8962, 0.051, 0.7071], ["Al", 0.7874, 0.7904, 0.7648], ["O", 0.5268, 0.0088, 0.6485], ["O", 0.6607, 0.3086, 0.7533], ["O", 0.338, 0.7056, 0.6506], ["Al", 0.2856, 0.2366, 0.8734], ["O", 0.1313, 0.2729, 0.6481], ["Al", 0.0557, 0.6623, 0.7313], ["O", 0.956, 0.7108, 0.7056], ["Al", 0.9568, 0.943, 0.8167], ["Al", 0.5084, 0.3398, 0.6769], ["Al", 0.8305, 0.9359, 0.9396], ["O", 0.1675, 0.8108, 0.7538], ["O", 0.4514, 0.566, 0.816], ["O", 0.1574, 0.3155, 0.9632], ["O", 0.8297, 0.1765, 0.9648], ["O", 0.6609, 0.8293, 0.9609], ["O", 0.7209, 0.5245, 0.9], ["Al", 0.4851, 0.6582, 0.9466], ["Al", 0.0003, 0.423, 0.6858], ["O", 0.3482, 0.1812, 0.6477], ["Be", 0.6047, 0.4313, 0.7428], ["O", 0.9518, 0.2518, 0.8596], ["O", 0.9977, 0.4915, 0.9625], ["O", 0.5051, 0.0346, 0.8515], ["O", 0.0786, 0.3203, 0.6964], ["Al", 0.6456, 0.9843, 0.7862], ["O", 0.6015, 0.8604, 0.8176], ["O", 0.6842, 0.338, 0.8516], ["O", 0.8192, 0.8136, 0.9113], ["O", 0.3277, 0.485, 0.724], ["O", 0.8344, 0.7049, 0.6504], ["O", 0.7946, 0.7758, 0.8038], ["O", 0.1997, 0.627, 0.9087], ["O", 0.9695, 0.4965, 0.7522], ["O", 0.8293, 0.6752, 0.963], ["Al", 0.1306, 0.655, 0.9415], ["O", 0.1474, 0.1745, 0.7514], ["O", 0.8208, 0.3227, 0.6996], ["O", 0.7209, 0.6188, 0.7498], ["O", 0.7147, 0.146, 0.8098], ["O", 0.9115, 0.2372, 0.7561], ["O", 0.7523, 0.7737, 0.6952], ["O", 0.9591, 0.9179, 0.7525], ["Al", 0.6577, 0.1726, 0.6761], ["Be", 0.0795, 0.655, 0.887], ["Al", 0.8548, 0.1588, 0.8907], ["Al", 0.4911, 0.8622, 0.6756], ["Al", 0.3296, 0.8253, 0.7715], ["Be", 0.2414, 0.1539, 0.6734], ["O", 0.1907, 0.8253, 0.9627], ["Al", 0.3437, 0.9275, 0.8746], ["Be", 0.6803, 0.7014, 0.6629], ["O", 0.9255, 0.1034, 0.9198], ["O", 0.4929, 0.0062, 0.9647], ["Be", 0.3385, 0.439, 0.8413], ["O", 0.9899, 0.9962, 0.6516], ["O", 0.4046, 0.7111, 0.7592], ["O", 0.0338, 0.5147, 0.6508], ["O", 0.64, 0.0175, 0.696], ["Al", 0.2809, 0.134, 0.8206], ["Al", 0.3378, 0.6091, 0.7939], ["O", 0.3635, 0.996, 0.9096], ["Al", 0.3261, 0.6206, 0.8858], ["O", 0.6904, 0.34, 0.9631], ["O", 0.2698, 0.7199, 0.8038], ["Be", 0.0559, 0.4336, 0.8508]]}, "definitions": "The barrier for holes is the channel's valence edge less the insulator's, and that for electrons is the insulator's conduction edge less the channel's. By our own rule, the glass's valence edge passes over one filled level for every 20 anions, which in oxides usually puts it 0.2 to 0.7 eV under the highest, and with nitrogen can put it further. Its conduction edge passes over up to as many empty levels that are spread over fewer than ten atoms.", "run_times": ["r²SCAN and HSE06 on the channel's crystal (8 atoms): 8 s on 16 vCPUs (Intel Xeon).", "melt, quench and vibrations of the glass with PET-MAD, 6 runs (132 atoms): 2,837 to 5,105 s each on 4 vCPUs (AMD EPYC).", "r²SCAN relaxation of the glass in the DFT code, 6 runs (132 atoms): 118 to 275 s each on 16 vCPUs (AMD EPYC).", "levels of the glass in the DFT code, once with HSE06 and twice with dielectric-dependent PBE0, 6 runs (132 atoms): 145 to 341 s each on 16 vCPUs (AMD EPYC, Intel Xeon).", "melt and quench of the insulator on the channel with PET-MAD, 10 runs (300 atoms): 827 to 1,998 s each on 16 vCPUs (AMD EPYC, Intel Xeon).", "r²SCAN relaxation of the stack in the DFT code, 10 runs (396 atoms): 160 to 632 s each on 16 vCPUs (Intel Xeon)."]}